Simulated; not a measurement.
{"formula": "LiAm2RuO6", "space_group": "P2_1/c", "property": "Bader charges", "method": {"name": "r²SCAN, with Bader's analysis of the density", "program": "our DFT code", "known_error": "In our tests on over 100 crystals, our DFT code's and VASP's mean charges of an element differed by 0.01 e in the median, and by about 0.3 e at most, in perchlorates, where our DFT code's match a calculation with all the electrons."}, "notes": ["A Bader charge is not an oxidation state: in a salt it's usually smaller, and in an alloy it also counts how the atoms share the space.", "Our own script averages the atoms' charges, and gives any maximum of the density on a bond between two like atoms of a non-metal or metalloid to those atoms.", "The values leave out spin–orbit coupling.", "The remaining notes are on the crystal's structure and ground state.", "Nearly all the compounds of Am from which the hull is built are copies of like elements' compounds, so a missing competing phase is likelier than usual.", "A partly filled 5f shell has several states in r²SCAN, and a calculation can end in one that is up to 0.1 eV per atom above the lowest, with another gap and another ranking of the magnetic orders. In our tests against measurement, r²SCAN bound trivalent americium too weakly, by about 0.8 eV for each Am atom, and tetravalent by 0.4. So it can make americium divalent where it really isn't.", "The ground state's moments on americium are the spins alone, without the orbital moments that spin–orbit coupling brings. In trivalent americium, the usual kind, the orbital moment cancels the spin, so americium may really have no moment.", "r²SCAN puts the filled 5f levels of americium too high and the empty ones too low, so the real gap may be much wider than r²SCAN's, as it was by 1.5 to 2 eV in our tests of three dioxides.", "The magnetic orders were compared without spin–orbit coupling, which is strong on Ru, and can change which is lowest.", "r²SCAN can choose the wrong magnetic order, or give one to a crystal that really has none."], "structure": {"cell": {"a": 5.37, "b": 5.781, "c": 9.214, "beta": 125.02}, "sites": [["Li", "2a", 0, 0, 0], ["Am", "4e", 0.2397, 0.0734, 0.7494], ["Ru", "2d", 0.5, 0, 0.5], ["O", "4e", 0.1455, 0.1732, 0.4544], ["O", "4e", 0.2804, 0.7044, 0.4496], ["O", "4e", 0.3489, 0.0334, 0.2496]], "relaxed_in": "r²SCAN", "starting_structure": "a guess, made by putting other elements into another crystal's structure, with its cell estimated from like compounds, by learned potentials and a fit to DFT's volumes"}, "values": {"mean_charges_e": {"Li": 0.9, "Am": 2.17, "Ru": 1.93, "O": -1.2}, "mean_basin_volumes_Å3": {"Li": 2.9, "Am": 16.3, "Ru": 9.8, "O": 12.0}}, "ground_state": {"method": "r²SCAN", "program": "our DFT code", "energy_above_hull_meV_per_atom": 25, "magnetic_order": "ferrimagnetic"}, "run_times": {"this_property": ["Our DFT code, r²SCAN single point with Bader charges (20 atoms, 378 k-points, spin-polarised): 2.8 min on 16 vCPUs (Intel Xeon)."]}}